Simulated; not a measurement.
{"formula": "AgTi4Se8", "space_group": "R-3m", "property": "magnetic moments under pressure", "method": {"name": "r²SCAN, from cells of slightly less and more volume with the shape and atoms relaxed, at 0 K", "program": "dft", "known_error": "In our tests of r²SCAN on three strongly magnetic metals, the net moment's fall with pressure was within 12% of the measured one in two of them, but three times too small in YFe₂, and in 29 crystals whose d ln m/d ln V was 1 or more, another meta-GGA found no magnetic order in half, and typically differed by a factor of two in the rest."}, "caution": "The crystal's structure or ground state is in some doubt; see the notes after the results.", "structure": {"cell": {"a": 7.163, "c": 20.634}, "sites": [["Ag", "3a", 0, 0, 0], ["Ti", "3b", 0, 0, 0.5], ["Ti", "9d", 0.5, 0, 0.5], ["Se", "6c", 0, 0, 0.2402], ["Se", "18h", 0.1661, 0.8339, 0.5738]], "relaxed_in": "r²SCAN", "starting_structure": "a calculated one from the Alexandria database"}, "values": {"log_moment_slope_with_log_volume": 3.37, "hydrostatic_bulk_modulus_GPa": 33.1}, "ground_state": {"method": "r²SCAN", "program": "dft", "energy_above_hull_meV_per_atom": 36, "magnetic_order": "ferromagnetic", "kind_of_order_is_decided_in_this_method": false}, "notes_on_the_results": {"notes": ["With 2% less and more volume (steps of 0.02 in ln V), and the shape and atoms relaxed, in the same magnetic order, the pressure changes by +0.71 and −0.62 GPa, which is a bulk modulus of 33.1 GPa. Each 1% of volume changes a by 0.15% and c by 0.69%.", "The integral of the spin density's size, which is 0.10 μB per atom, changes by −7.84% when squeezed and by +5.64% when stretched, so d ln m/d ln V is 3.37. The net moment changes by −0.065 and +0.046 μB per formula unit.", "The remaining notes are on the crystal's structure and ground state.", "The magnetic order is undecided, since the lowest states are too close to rank with confidence. DFT often gives a metal weak moments that the real one lacks, so this one's may not be real."]}, "run_times": {"this_property": ["r²SCAN relaxation in a fixed cell, 5 runs (13 atoms, 7×7×7 k-mesh, spin-polarised): from 39 s (2 steps) to 65 s (3 steps) on 16 vCPUs (Intel Xeon), summing to 4.3 min."]}}